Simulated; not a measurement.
{"material": "amorphous Si₄₄Al₃₃Ca₂₃ oxynitride with 50% N", "family": "silicate glasses and oxynitrides", "design": {"base": "Si", "second": "Al", "second_percent": 33, "third": "Ca", "third_percent": 23, "fourth": null, "fourth_percent": 0, "nitrogen": 50}, "nominal_atomic_percent": {"Al": 14.45, "Ca": 10.07, "N": 28.11, "O": 28.11, "Si": 19.26}, "method": "One cell of this glass, which learned potentials quenched from the melt and DFT then relaxed. One cell's values scatter about the glass's. Springs kept the hot anions from pairing. So fast a quench leaves more disorder than a real glass has, and the composition may really crystallise or unmix. VASP then calculated the cells in r²SCAN+rVV10 at one k-point, without spin. A cell counts as relaxed if no force is over 0.15 eV/Å. A learned potential proposes how the ions follow a strain or a field, and directions in which it slides are pinned. That can leave one cell's modulus a fifth too high. The moduli are Voigt's averages, an upper bound. Neighbours are counted within 1.32 times the cation's usual distance to its three nearest anions, and their means are over the cations. The mean bond length averages each kind of bond's median. The formation energy is from the elements' crystals and molecules, whose runs had their own cutoff and k-meshes, with no correction. The electrons' responses are plain r²SCAN's. The spectrum is of independent electrons on a finer mesh, with the empty bands raised by HSE06's shift. Tauc's line is fitted where α is 30,000 to 200,000 per cm, and no gap is given where it ends well below the cells' lowest transitions. The index is at 633 nm, from ε∞ in a finite field, with that spectrum's dispersion.", "check_against_measurements": {"summary": "Against measurements on dense films and bulk glasses of oxides and oxynitrides, this method's mean error, and its root-mean-square error in a change, were: density 1% low and 5% (45 cases); Young's modulus 18% low and 21% (29 cases); index 1% high and 3% (34 cases); dielectric constant κ 3% low and 37% (76 cases); Tauc gap 13% low and 23% (31 cases, and 1 with no value). Over amorphous materials of all sorts, they were 1% high and 2% for 50 bond lengths, and 1% high and 13% for 53 coordination numbers. No formation energy or thermal conductivity was compared.", "properties": {"density": {"bar": "met", "least_change_taken_as_resolved": "12%"}, "Young's modulus": {"bar": "missed, with an error in a change of 21% (23% among films), against a bar of 11% and 64% for predicting no change", "least_change_taken_as_resolved": "26%"}, "refractive index": {"bar": "missed, with an error in a change of 4.1% among films, against a bar of 3.5% and 19% for predicting no change", "least_change_taken_as_resolved": "7%"}, "dielectric constant κ": {"bar": "missed, with an error in a change of 37% (45% among films), against a bar of 15% and 90% for predicting no change", "least_change_taken_as_resolved": "45%"}, "Tauc gap": {"bar": "missed, with an error in a change of 23%, against a bar of 9% and 39% for predicting no change", "least_change_taken_as_resolved": "26%"}, "mean bond length": {"bar": "missed, with an error in a change of 2.7% among films, against a bar of 2% and 22% for predicting no change", "least_change_taken_as_resolved": "4%"}, "mean coordination number": {"bar": "missed, with an error in a change of 13% (15% among films), against a bar of 10% and 69% for predicting no change", "least_change_taken_as_resolved": "17%"}}}, "atoms_in_the_cell": {"Al": 15, "Ca": 10, "N": 29, "O": 29, "Si": 20}, "density_g_per_cm3": 2.965, "youngs_modulus_gpa": 147.602, "mean_coordination": 4.622, "mean_bond_length_angstrom": 1.992, "formation_energy_ev_per_atom": -2.187, "static_dielectric_constant": 9.127, "refractive_index": 1.853, "tauc_gap_ev": 4.693, "bulk_modulus_gpa": 107.417, "shear_modulus_gpa": 58.066, "electronic_dielectric_constant": 3.348, "hse06_gap_between_levels_at_gamma_ev": 4.288, "failures": [], "structure_from_the_learned_potential": {"cubic_cell_side_angstrom": 10.786, "positions_angstrom": {"Al": [[8.759, 6.728, 8.772], [0.507, 2.922, 8.811], [2.879, 10.264, 6.447], [7.127, 1.658, 0.117], [6.164, 5.31, 3.134], [3.242, 7.856, 7.824], [10.462, 5.729, 0.517], [5.234, 2.826, 2.214], [5.582, 8.209, 9.116], [2.235, 5.77, 9.711], [4.065, 1.699, 4.75], [4.04, 10.209, 9.455], [7.515, 10.563, 2.853], [2.754, 3.38, 2.625], [1.286, 0.085, 0.177]], "Ca": [[3.428, 2.544, 9.859], [10.12, 8.742, 2.551], [8.106, 9.774, 9.98], [2.468, 4.518, 6.906], [6.502, 6.336, 6.841], [4.035, 6.975, 4.887], [1.741, 0.246, 3.544], [6.882, 6.023, 0.21], [8.849, 4.051, 6.587], [6.016, 0.381, 7.036]], "N": [[9.651, 10.695, 8.329], [9.398, 2.878, 2.626], [1.299, 4.154, 3.466], [8.959, 7.324, 4.276], [10.511, 8.65, 6.283], [3.74, 1.735, 2.835], [9.419, 2.942, 8.77], [0.402, 9.342, 0.528], [8.949, 6.356, 7.027], [0.435, 1.21, 1.696], [10.7, 2.087, 4.821], [3.194, 0.195, 0.162], [7.754, 3.372, 0.407], [7.274, 8.709, 2.709], [10.629, 6.241, 2.322], [5.26, 6.803, 2.096], [2.559, 8.458, 6.229], [9.158, 0.236, 3.652], [1.131, 0.216, 6.535], [8.196, 0.571, 1.259], [6.64, 3.456, 3.104], [5.412, 1.671, 0.762], [1.036, 1.646, 9.955], [4.263, 4.436, 2.449], [9.068, 5.523, 10.112], [8.006, 5.457, 2.295], [3.832, 10.704, 4.954], [8.438, 1.437, 6.445], [4.774, 9.838, 2.259]], "O": [[5.263, 2.327, 5.835], [1.637, 4.204, 9.229], [1.087, 8.996, 3.919], [7.472, 1.225, 9.159], [5.52, 8.625, 4.581], [6.311, 0.318, 4.032], [3.526, 5.776, 0.112], [3.695, 0.11, 7.872], [10.524, 3.813, 0.365], [0.757, 2.995, 7.091], [3.735, 8.469, 9.453], [7.65, 8.515, 5.862], [4.497, 4.951, 5.915], [4.958, 7.726, 7.448], [5.83, 9.975, 9.049], [2.534, 6.337, 8.128], [6.704, 4.13, 7.171], [9.675, 4.709, 4.422], [6.473, 6.401, 4.513], [4.206, 3.401, 7.985], [6.188, 8.362, 0.203], [0.857, 6.756, 10.364], [7.019, 7.123, 8.994], [2.505, 2.299, 5.351], [2.59, 6.483, 2.594], [1.038, 9.065, 8.63], [2.189, 3.263, 0.982], [9.569, 8.089, 9.53], [1.241, 6.569, 4.815]], "Si": [[1.237, 5.882, 3.289], [5.8, 8.43, 1.779], [1.14, 8.209, 5.337], [9.542, 1.205, 2.17], [0.084, 9.914, 7.48], [0.812, 2.507, 0.607], [0.328, 8.381, 9.985], [10.552, 3.447, 3.769], [8.825, 1.357, 8.179], [9.132, 7.657, 5.989], [7.178, 7.943, 4.312], [5.043, 10.061, 3.99], [4.277, 0.542, 1.426], [9.23, 5.955, 3.347], [3.868, 5.911, 1.688], [9.023, 3.838, 10.167], [1.116, 1.829, 6.043], [9.28, 1.132, 5.07], [5.21, 3.701, 6.747], [7.974, 3.721, 2.127]]}}, "structure_relaxed_by_dft": {"cubic_cell_side_angstrom": 10.781, "positions_angstrom": {"Al": [[8.751, 6.724, 8.765], [0.51, 2.927, 8.81], [2.879, 10.273, 6.445], [7.114, 1.663, 0.112], [6.153, 5.294, 3.134], [3.253, 7.857, 7.821], [10.454, 5.73, 0.515], [5.23, 2.83, 2.206], [5.593, 8.209, 9.114], [2.24, 5.777, 9.707], [4.065, 1.692, 4.735], [4.044, 10.207, 9.452], [7.521, 10.555, 2.846], [2.753, 3.381, 2.626], [1.275, 0.085, 0.172]], "Ca": [[3.418, 2.533, 9.85], [10.099, 8.753, 2.557], [8.129, 9.786, 10.003], [2.467, 4.524, 6.907], [6.495, 6.326, 6.834], [4.035, 6.959, 4.896], [1.744, 0.23, 3.536], [6.873, 6.014, 0.214], [8.851, 4.05, 6.589], [6.044, 0.342, 7.01]], "N": [[9.652, 10.695, 8.335], [9.393, 2.881, 2.633], [1.299, 4.16, 3.476], [8.948, 7.33, 4.27], [10.504, 8.646, 6.284], [3.743, 1.737, 2.829], [9.415, 2.94, 8.762], [0.374, 9.348, 0.532], [8.935, 6.353, 7.018], [0.437, 1.213, 1.699], [10.682, 2.095, 4.828], [3.186, 0.192, 0.155], [7.747, 3.373, 0.407], [7.273, 8.703, 2.7], [10.626, 6.24, 2.321], [5.263, 6.802, 2.096], [2.564, 8.462, 6.226], [9.167, 0.227, 3.648], [1.13, 0.214, 6.523], [8.195, 0.58, 1.261], [6.634, 3.446, 3.101], [5.401, 1.671, 0.755], [1.035, 1.647, 9.951], [4.264, 4.436, 2.449], [9.062, 5.517, 10.099], [8.0, 5.458, 2.291], [3.831, 10.69, 4.943], [8.428, 1.447, 6.443], [4.767, 9.837, 2.253]], "O": [[5.259, 2.308, 5.831], [1.638, 4.212, 9.228], [1.072, 8.995, 3.922], [7.473, 1.224, 9.16], [5.513, 8.606, 4.568], [6.32, 0.299, 4.036], [3.519, 5.774, 0.121], [3.7, 0.11, 7.868], [10.515, 3.809, 0.362], [0.773, 2.989, 7.095], [3.745, 8.464, 9.453], [7.641, 8.52, 5.857], [4.494, 4.931, 5.902], [4.969, 7.736, 7.436], [5.835, 9.977, 9.048], [2.559, 6.334, 8.124], [6.709, 4.116, 7.154], [9.664, 4.718, 4.425], [6.468, 6.39, 4.511], [4.212, 3.404, 7.989], [6.192, 8.364, 0.2], [0.859, 6.759, 10.36], [7.007, 7.097, 8.991], [2.506, 2.283, 5.336], [2.597, 6.488, 2.613], [1.038, 9.064, 8.635], [2.19, 3.262, 0.986], [9.556, 8.084, 9.527], [1.236, 6.571, 4.823]], "Si": [[1.235, 5.885, 3.295], [5.795, 8.429, 1.777], [1.14, 8.21, 5.347], [9.541, 1.211, 2.172], [0.083, 9.911, 7.476], [0.812, 2.506, 0.609], [0.32, 8.381, 9.986], [10.544, 3.453, 3.774], [8.816, 1.358, 8.171], [9.125, 7.658, 5.983], [7.168, 7.937, 4.305], [5.041, 10.048, 3.982], [4.267, 0.547, 1.42], [9.22, 5.957, 3.344], [3.871, 5.913, 1.697], [9.013, 3.835, 10.159], [1.112, 1.826, 6.037], [9.267, 1.129, 5.068], [5.211, 3.684, 6.739], [7.966, 3.72, 2.126]]}}, "run_times": ["melt and quench on the learned potential PET-MAD-S 1.6 (with VASP's single points, to correct its pressure), 6 runs (100 to 103 atoms): 3,929 to 4,127 s each on 4 vCPUs (Intel Xeon).", "r²SCAN+rVV10 relaxation in VASP, 6 runs (100 to 103 atoms): 250 to 612 s each on 16 vCPUs (AMD EPYC, Intel Xeon).", "r²SCAN response to a field in VASP, 4 runs (100 to 103 atoms): 669 to 909 s each on 16 vCPUs (Intel Xeon).", "r²SCAN+rVV10 force constants in VASP, 4 runs (100 to 103 atoms): 383 to 806 s each on 16 vCPUs (AMD EPYC, Intel Xeon).", "r²SCAN+rVV10 elastic constants in VASP, 6 runs (100 to 103 atoms): 659 to 1,356 s each on 16 vCPUs (AMD EPYC, Intel Xeon).", "HSE06 levels in VASP, 4 runs (100 to 103 atoms): 157 to 243 s each on 16 vCPUs (AMD EPYC).", "r²SCAN optical spectrum in VASP, 4 runs (100 to 103 atoms): 389 to 1,076 s each on 16 vCPUs (AMD EPYC, Intel Xeon)."]}